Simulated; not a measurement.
{"formula": "CdBeS2", "space_group": "Pna2_1", "property": "point defect", "of": {"defect": "Be vacancy"}, "method": {"name": "HSE06 supercell at one k-point, with the atoms held where r²SCAN left them after a search in PBEsol, and corrected for its size", "program": "VASP 6.6.1, with our DFT code for the band gap and the permittivities, and pydefect 0.10.1 for the correction", "known_error": "This sort of defect wasn't checked systematically, but donors' levels deeper than 0.1 eV were 0.3 eV from measured ones on average, and anion vacancies' 0.5 eV; it binds localised holes less deeply than our study in r²SCAN, by up to 2 eV in the widest gaps."}, "notes": ["Charges from +4 to −2 were calculated, in a supercell of 64 atoms whose images lie 11.8 Å apart. There, at one mean-value k-point, away from Γ, VASP relaxed 54 defect structures with PBEsol, and then, with r²SCAN, the best at each charge that the defect held. A relaxation stops, often at its first step in the second functional, once it is predicted to gain under 4 meV more in the first or 8 meV in the second, and that gain is counted. One that runs out of steps may have up to 50 meV left. The size correction (after Kumagai and Oba) uses a static permittivity of 8.5 to 9.1 by axis.", "At a charge of 0 or above, the vacancy's holes can bond the anions around it in many ways. So further starting structures brought those anions together, or moved one towards the empty site. The most promising new structures, if any, were also relaxed in r²SCAN, and count where it finds them clearly lower. A still lower one isn't ruled out.", "Only the nearest neighbours are listed, so longer bonds may be left out.", "The remaining notes are on the crystal's structure and ground state.", "The gap in r²SCAN is typically 20 to 30% too narrow, by our tests."], "caution": "Some of these results are doubtful; see the notes after them.", "values": {"host_band_gap_eV": 3.6, "stable_charges": [2, 0, -2], "further_charges_may_be_stable": true, "transition_levels": [{"charges": "+2/0", "above_valence_band_eV": 0.79, "below_conduction_band_eV": 2.8}, {"charges": "0/-2", "above_valence_band_eV": 1.44, "below_conduction_band_eV": 2.16}]}, "structure": {"cell": {"a": 6.443, "b": 7.657, "c": 6.196}, "sites": [["Cd", "4a", 0.0892, 0.1223, 0], ["Be", "4a", 0.0707, 0.6257, 0.0008], ["S", "4a", 0.0502, 0.596, 0.6592], ["S", "4a", 0.1111, 0.1543, 0.5927]], "relaxed_in": "r²SCAN", "starting_structure": "a calculated one from the Alexandria database"}, "ground_state": {"method": "r²SCAN", "program": "our DFT code", "energy_above_hull_meV_per_atom": 31, "magnetic_order": "none"}, "notes_on_the_results": {"notes": ["VASP then ran HSE06 on five of the defect's structures and on the perfect cell, with the atoms held. Those are the states that were stable in r²SCAN or might become so, and the hybrid hasn't tested any other charge. The valence-band top is the perfect cell's highest level, moved by r²SCAN's step from its k-point to the true top, and the gap of 3.6 eV is HSE06's by our DFT code.", "As the Fermi level rises through the gap, the defect's charge goes from +2 to 0, then −2. (+2/0) lies 0.79 eV above the valence-band top and 2.80 eV below the conduction-band bottom. It takes more than one electron at once, and there the charge +1 lies at most 0.79 eV higher (which is what a free hole adds to the charge of 0), so the size of any negative U isn't known. (0/−2) lies 1.44 eV above the valence-band top and 2.16 eV below the conduction-band bottom. It takes more than one electron at once (negative U), and there the charge −1 lies 0.21 eV higher.", "Counting from the valence-band top, the study from r²SCAN's energies, in the same gap, has (+2/0) at 0.71 eV; (0/−1) unsettled at 1.28 eV; (−1/−2) at 1.52 eV. That study's energy at a charge of −1 isn't plain r²SCAN's, whose self-interaction tends to spread a carrier. The trapped hole's energy is taken from its orbital, as calculated in the same structure without that carrier.", "At a charge of −2, its 4 nearest S (at first 2.11 to 2.14 Å away) move about 0.05 Å outwards. At a charge of 0, one S atom nearby moves 1.1 Å, and then has 1 S at 2.10 Å. At a charge of +2, one S atom nearby moves 1.8 Å, into the empty site, and then has 2 S at 2.08 Å.", "With self-interaction taken out, the study in r²SCAN traps a hole 1.52 eV from the valence-band top, at a charge of −1. Methods can differ by half an eV or more on such a carrier, even on one structure.", "HSE06 often makes so wide a gap too narrow, by a few tenths of an eV or, in the widest, by over 2 eV, so levels may lie further from one edge or both than is given, and one just inside the true gap may be missed."]}, "run_times": {"this_property": ["Our DFT code, r²SCAN single point (16 atoms, 36 k-points): 12 s on 4 vCPUs (AMD EPYC).", "Our DFT code, HSE06 single point (16 atoms, 3×3×3 k-mesh): 41 s on 16 vCPUs (AMD EPYC).", "Our DFT code, r²SCAN single point with band energies (16 atoms, 64 k-points, bands at 4 k-points): 17 s on 4 vCPUs (AMD EPYC).", "Our DFT code, r²SCAN DFPT Γ-point phonons, permittivity and Born charges with their ground state (16 atoms, 36 k-points, further k-points of its own for the field's response): 2.8 min on 4 vCPUs (Intel Xeon 6975P-C).", "pydefect, finite-size charge corrections, 62 runs: 2 to 5 s each on 4 vCPUs, summing to 2.7 min.", "Its runs, timed or not, include those on the perfect crystal, and the semilocal search for the defect's structures."]}}